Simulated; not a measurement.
{"material": "amorphous SiO₂/largely crystalline HfO₂ with an oxide layer of 50% Sr and 50% Y", "family": "dipole layers between amorphous silica and largely crystalline hafnia", "design": {"dopant": "Sr", "codopant": "Y", "share": 50}, "added_cations_1e14_per_cm2": {"Sr": 3.63, "Y": 3.63}, "method": "Learned potentials made this structure. NEP89 quenched the two films, and PET-MAD relaxed them, and then, with every mass set to 25 u, melted the middle of the stack at 5000 K, held it at 3200 K for 4.5 ps, cooled it to 1400 K in 9 ps and then to 100 K, and relaxed it. r²SCAN at 500 eV (PAW, Γ point, dipole correction) then relaxed it for up to 12 steps, towards 0.12 eV/Å. Atoms tagged 0 stayed where the potentials put them, and those tagged 2 moved as one body. The undoped stacks' and crystalline oxides' values were calculated beforehand in the DFT code, with the same PAW files. A threshold shift is the vacuum step of a blank, which is the same stack with a layer of HfO₂, less this stack's.", "check_against_measurements": "This method missed its check: for six elements, differences between mean shifts were 0.32 V off, where 0.25 was allowed and predicting no change gives 0.44. That supports a large change's direction, and not its size. The other quantities are unchecked. Measured with Sr alone, in other stacks: the most negative of five caps of unknown dose (Kirsch et al., Applied Physics Letters, 2008), whose shifts were 0.25 to 0.6 V in size (Sivasubramani et al., VLSI Symposium 2007). Measured with Y alone, in other stacks: −0.14 V for 0.1 nm of its oxide, and −0.22 V for 0.7 nm (Zheng et al., IEEE Transactions on Electron Devices, 2022).", "limits": "There is no silicon channel, gate metal or fixed charge, and the layer was put at the interface by hand. The potentials have no explicit long-range electrostatics. PET-MAD's energies favour large dipoles more than r²SCAN's do, so it probably exaggerates differences between layers. The slab's free faces can set its gap. The melt's height is fixed by an assumed volume for each oxide, which the added thickness mostly repeats.", "note": "This is one small glass. Its step scatters from glass to glass by 0.6 to 1.2 V, depending on the layer, so only the mean of many is a prediction. A state's shares are as the DFT code divides it among the atoms, and another division would give other shares.", "zero_of_the_shifts": "The blank only adds HfO₂ to HfO₂, which should shift nothing, yet its vacuum step lies 0.26 ± 0.05 V from that of the stack with no layer, for an unknown cause. So the zero of these shifts is unsure by about that much, and those from the blank were mostly more negative than the measured ones.", "threshold_shift_of_all_cells_V": {"mean": -0.611, "standard_error": 0.078, "cells": 128, "mean_from_the_stack_with_no_layer": -0.346}, "r2SCAN": {"vacuum_step_hafnia_less_silica_eV": -0.426, "slab_gap_eV": 3.895, "highest_filled_state_shares": {"Si": 0.04, "O": 0.94, "Hf": 0.0, "Y": 0.0, "Sr": 0.02}, "lowest_empty_state_shares": {"Si": 0.11, "O": 0.64, "Hf": 0.02, "Y": 0.1, "Sr": 0.13}, "threshold_shift_V": -1.358, "largest_force_left_eV_per_angstrom": 1.366, "dopants": {"Sr": {"effective_coordination_number": 4.58, "oxygen_bond_angstrom": 2.488, "share_of_its_oxygens_on_Si": 0.69, "share_of_its_oxygens_on_Hf": 0.31}, "Y": {"effective_coordination_number": 4.85, "oxygen_bond_angstrom": 2.227, "share_of_its_oxygens_on_Si": 0.55, "share_of_its_oxygens_on_Hf": 0.6}}, "Si_O_Si_bridges": 41, "oxygens_on_one_Si": 14, "O_O_bonds": 0}, "structure_from_the_learned_potentials": {"cell_angstrom": [10.5, 10.5, 29.0], "elements": "Si Si Si O O Si O Si O O O O O Si O Si O Si O O O Si O O Si O O O O O Si Si Si O Si Si O Si O O O O Si O Si O O O O O Si Si O O O Si Si O O O Si O O Si O O O O O O O O O O Hf O Hf Hf Hf O O Hf O O O O O O Hf Hf O Hf Hf O O Hf Hf O O Hf Hf Hf O O O Hf O Hf O Hf Hf O O O O O Hf O O Hf O O O O O O O O O O Hf O O O O O Hf O O Hf O O O Hf Y Sr O Sr O Sr O O O O O O Y Y Y O Sr O", "tags": "011111111000010101011101111100100011001111100111110000000001000010010111211122221121122112212122121221212111221211121122111121211211222121222221111111111111111111", "positions_angstrom": [[6.223, 4.49, 6.454], [6.164, 4.367, 9.558], [8.519, 2.727, 10.302], [5.24, 3.465, 10.608], [9.03, 8.527, 14.759], [1.263, 5.734, 10.678], [0.639, 5.221, 9.27], [0.701, 4.773, 13.544], [2.292, 4.725, 13.909], [4.187, 0.811, 5.804], [7.568, 8.087, 5.906], [6.368, 3.982, 7.982], [7.666, 4.291, 5.707], [4.334, 10.032, 14.843], [9.73, 7.758, 7.387], [4.843, 2.09, 11.466], [4.166, 2.169, 7.998], [7.443, 0.746, 12.029], [9.373, 4.705, 7.641], [8.525, 1.931, 11.71], [3.673, 2.517, 12.456], [1.346, 10.492, 15.32], [4.89, 8.663, 6.259], [0.176, 3.26, 13.519], [8.989, 10.104, 14.494], [5.539, 5.848, 9.76], [8.111, 10.283, 13.115], [7.152, 10.384, 10.704], [3.679, 10.112, 8.098], [10.27, 10.38, 7.114], [7.501, 0.181, 9.148], [9.988, 9.17, 8.128], [6.169, 7.696, 6.715], [6.127, 0.39, 8.279], [5.319, 7.504, 9.678], [5.311, 7.883, 12.803], [9.416, 6.224, 5.357], [9.2, 7.764, 5.852], [10.034, 3.132, 10.021], [2.591, 4.89, 10.855], [4.82, 1.069, 15.15], [2.699, 10.087, 14.486], [2.128, 8.647, 9.942], [8.571, 9.499, 8.805], [10.389, 3.931, 8.654], [5.027, 9.364, 13.501], [8.116, 1.692, 9.122], [7.637, 4.102, 10.256], [1.406, 7.334, 10.605], [0.315, 5.508, 12.045], [9.216, 4.729, 6.011], [3.746, 9.859, 6.477], [6.428, 7.874, 8.338], [5.076, 3.48, 5.849], [2.205, 9.547, 5.937], [0.645, 10.102, 5.781], [0.906, 2.618, 6.112], [0.977, 9.071, 8.748], [0.717, 1.18, 5.309], [3.736, 7.953, 9.535], [3.995, 2.358, 6.378], [5.842, 6.102, 6.416], [2.51, 2.918, 5.986], [4.596, 0.791, 8.76], [4.47, 0.98, 10.345], [0.59, 2.769, 7.732], [10.373, 3.712, 5.435], [2.186, 9.876, 10.93], [10.183, 8.895, 5.086], [6.428, 7.148, 13.771], [6.089, 1.558, 12.378], [5.867, 7.99, 11.182], [9.77, 4.578, 22.092], [9.725, 0.617, 18.32], [6.334, 7.167, 19.778], [4.017, 6.965, 12.76], [1.021, 0.443, 22.385], [6.27, 8.351, 23.482], [2.766, 3.105, 23.484], [6.27, 9.825, 22.092], [4.527, 5.956, 20.191], [9.699, 2.091, 19.71], [6.27, 1.853, 21.899], [0.988, 8.45, 19.947], [4.55, 0.642, 20.133], [4.518, 1.808, 23.857], [1.02, 1.813, 23.857], [1.049, 0.672, 20.177], [6.108, 2.076, 19.694], [9.77, 3.107, 23.484], [2.771, 9.828, 22.098], [9.756, 7.269, 19.81], [6.267, 3.104, 23.484], [9.621, 8.57, 18.149], [1.02, 7.061, 23.858], [9.773, 8.356, 23.486], [4.49, 9.735, 18.374], [2.77, 1.855, 21.899], [8.02, 8.476, 20.16], [4.52, 0.441, 22.384], [4.518, 5.69, 22.377], [8.046, 9.827, 18.71], [6.273, 7.102, 21.895], [6.435, 8.419, 18.087], [8.016, 1.808, 23.855], [1.073, 9.876, 18.503], [10.065, 5.96, 18.148], [2.792, 2.005, 19.742], [8.021, 7.058, 23.851], [1.019, 5.694, 22.381], [4.435, 4.662, 18.394], [1.016, 4.255, 23.91], [10.017, 3.455, 18.07], [1.013, 3.166, 20.138], [5.438, 2.892, 17.842], [4.518, 4.249, 23.905], [1.093, 4.605, 18.77], [8.134, 5.936, 20.137], [9.776, 1.857, 21.9], [2.771, 8.354, 23.484], [4.614, 8.438, 19.907], [6.298, 5.664, 18.345], [2.68, 5.896, 18.363], [7.863, 3.16, 19.424], [8.018, 4.251, 23.906], [2.777, 8.623, 18.218], [9.772, 9.828, 22.097], [2.83, 0.584, 18.248], [8.054, 6.311, 16.486], [6.269, 4.575, 22.092], [2.805, 7.321, 19.784], [7.788, 3.526, 16.443], [4.521, 7.056, 23.851], [2.769, 7.105, 21.897], [9.781, 7.107, 21.898], [6.375, 0.514, 18.174], [8.019, 5.69, 22.38], [0.98, 5.948, 20.306], [2.767, 4.577, 22.095], [8.02, 0.44, 22.384], [4.522, 9.498, 23.909], [8.018, 9.5, 23.91], [1.022, 9.503, 23.914], [8.196, 4.747, 17.942], [10.001, 7.288, 16.28], [3.291, 3.07, 15.654], [7.998, 0.715, 20.247], [9.882, 2.578, 15.685], [0.88, 9.39, 16.4], [8.72, 6.854, 13.039], [8.325, 0.561, 15.606], [4.604, 5.21, 16.408], [0.068, 0.094, 14.185], [4.455, 3.244, 20.072], [2.652, 3.394, 18.109], [4.701, 9.16, 16.19], [5.98, 6.915, 16.2], [3.843, 4.896, 12.43], [6.547, 1.759, 16.336], [10.391, 5.767, 14.591], [1.503, 1.222, 12.221], [1.505, 1.486, 15.844]]}, "structure_after_r2SCAN": {"cell_angstrom": [10.5, 10.5, 29.0], "elements": "Si Si Si O O Si O Si O O O O O Si O Si O Si O O O Si O O Si O O O O O Si Si Si O Si Si O Si O O O O Si O Si O O O O O Si Si O O O Si Si O O O Si O O Si O O O O O O O O O O Hf O Hf Hf Hf O O Hf O O O O O O Hf Hf O Hf Hf O O Hf Hf O O Hf Hf Hf O O O Hf O Hf O Hf Hf O O O O O Hf O O Hf O O O O O O O O O O Hf O O O O O Hf O O Hf O O O Hf Y Sr O Sr O Sr O O O O O O Y Y Y O Sr O", "tags": "011111111000010101011101111100100011001111100111110000000001000010010111211122221121122112212122121221212111221211121122111121211211222121222221111111111111111111", "positions_angstrom": [[6.223, 4.49, 6.454], [6.144, 4.357, 9.539], [8.482, 2.745, 10.282], [5.249, 3.437, 10.531], [8.874, 7.964, 13.981], [1.414, 5.616, 10.613], [0.864, 5.076, 9.18], [0.684, 4.451, 13.26], [2.131, 4.769, 13.924], [4.187, 0.811, 5.804], [7.568, 8.087, 5.906], [6.368, 3.982, 7.982], [7.666, 4.291, 5.707], [4.18, 9.677, 14.431], [9.73, 7.758, 7.387], [4.774, 2.164, 11.434], [4.166, 2.169, 7.998], [7.324, 0.795, 11.995], [9.373, 4.705, 7.641], [8.43, 1.971, 11.701], [3.608, 2.563, 12.427], [1.225, 9.998, 14.798], [4.89, 8.663, 6.259], [0.527, 2.855, 13.112], [8.841, 9.58, 14.232], [5.522, 5.819, 9.648], [7.836, 10.421, 13.196], [7.111, 10.407, 10.685], [3.679, 10.112, 8.098], [10.27, 10.38, 7.114], [7.496, 0.18, 9.14], [9.988, 9.17, 8.128], [6.169, 7.696, 6.715], [6.127, 0.39, 8.279], [5.26, 7.437, 9.508], [5.084, 7.739, 12.421], [9.416, 6.224, 5.357], [9.2, 7.764, 5.852], [9.989, 3.157, 10.011], [2.77, 4.881, 10.952], [4.606, 0.695, 14.779], [2.588, 9.682, 13.939], [2.174, 8.496, 9.834], [8.571, 9.499, 8.805], [10.389, 3.931, 8.654], [5.13, 9.168, 13.194], [8.104, 1.699, 9.11], [7.624, 4.149, 10.277], [1.399, 7.216, 10.466], [0.331, 5.281, 11.844], [9.216, 4.729, 6.011], [3.746, 9.859, 6.477], [6.428, 7.874, 8.338], [5.076, 3.48, 5.849], [2.205, 9.547, 5.937], [0.645, 10.102, 5.781], [0.906, 2.618, 6.112], [0.977, 9.071, 8.748], [0.717, 1.18, 5.309], [3.686, 7.804, 9.269], [3.995, 2.358, 6.378], [5.842, 6.102, 6.416], [2.51, 2.918, 5.986], [4.596, 0.791, 8.76], [4.416, 1.012, 10.34], [0.59, 2.769, 7.732], [10.373, 3.712, 5.435], [2.402, 9.699, 10.804], [10.183, 8.895, 5.086], [5.916, 6.542, 13.261], [6.005, 1.634, 12.371], [5.808, 7.978, 10.944], [9.704, 4.038, 21.414], [9.736, 0.136, 17.72], [6.278, 6.691, 19.124], [3.613, 7.15, 12.28], [0.955, -0.097, 21.708], [6.204, 7.811, 22.804], [2.7, 2.564, 22.807], [6.204, 9.285, 21.415], [4.454, 5.417, 19.506], [9.623, 1.601, 19.058], [6.203, 1.312, 21.222], [0.895, 7.917, 19.325], [4.475, 0.139, 19.499], [4.452, 1.268, 23.18], [0.953, 1.273, 23.18], [1.013, 0.15, 19.551], [6.055, 1.57, 19.052], [9.703, 2.566, 22.807], [2.705, 9.288, 21.421], [9.655, 6.773, 19.148], [6.2, 2.563, 22.806], [9.567, 8.081, 17.5], [0.954, 6.521, 23.18], [9.706, 7.816, 22.809], [4.411, 9.252, 17.81], [2.704, 1.315, 21.221], [7.948, 7.992, 19.428], [4.453, -0.099, 21.706], [4.451, 5.149, 21.7], [7.993, 9.385, 17.947], [6.206, 6.561, 21.218], [6.342, 7.952, 17.438], [7.949, 1.268, 23.178], [1.007, 9.356, 17.911], [9.939, 5.466, 17.469], [2.714, 1.498, 19.089], [7.954, 6.518, 23.173], [0.953, 5.154, 21.704], [4.366, 4.152, 17.745], [0.949, 3.715, 23.233], [9.925, 2.968, 17.384], [0.934, 2.658, 19.444], [5.455, 2.454, 17.2], [4.452, 3.709, 23.228], [1.01, 4.099, 18.08], [8.048, 5.423, 19.465], [9.709, 1.317, 21.223], [2.704, 7.813, 22.807], [4.546, 7.901, 19.289], [6.21, 5.205, 17.652], [2.608, 5.392, 17.664], [7.796, 2.672, 18.733], [7.952, 3.71, 23.229], [2.699, 8.122, 17.631], [9.706, 9.288, 21.42], [2.759, 0.078, 17.622], [7.903, 5.855, 15.755], [6.202, 4.035, 21.415], [2.724, 6.78, 19.127], [7.736, 3.018, 15.716], [4.455, 6.516, 23.173], [2.702, 6.565, 21.22], [9.714, 6.567, 21.221], [6.25, 0.041, 17.565], [7.952, 5.15, 21.702], [0.909, 5.412, 19.616], [2.7, 4.037, 21.418], [7.953, -0.101, 21.707], [4.456, 8.958, 23.232], [7.952, 8.96, 23.232], [0.956, 8.963, 23.237], [8.103, 4.247, 17.233], [9.898, 6.834, 15.675], [3.092, 2.593, 15.056], [7.931, 0.219, 19.549], [9.826, 2.077, 15.075], [0.816, 8.81, 15.79], [8.287, 5.918, 12.79], [8.252, -0.374, 15.674], [4.532, 4.708, 15.664], [-0.145, -0.328, 13.808], [4.387, 2.737, 19.396], [2.598, 2.893, 17.467], [4.51, 8.709, 15.69], [5.832, 6.477, 15.687], [3.833, 5.058, 12.757], [6.471, 1.26, 15.733], [10.047, 5.064, 14.271], [1.602, 1.058, 11.872], [1.381, 0.959, 15.387]]}, "run_times": ["melt and quench of 2 cells with the learned potential PET-MAD, 64 runs (162 atoms): 1,998 to 7,492 s each on 4 vCPUs (AMD EPYC, Intel Xeon).", "r²SCAN relaxation, 128 runs (162 atoms): 122 to 1,138 s each on 16 vCPUs (AMD EPYC, Intel Xeon).", "HSE06 single point, 4 runs (162 atoms): 464 to 1,174 s each on 16 vCPUs (AMD EPYC, Intel Xeon)."]}